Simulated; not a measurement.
{"material": "bilayer CrOBr", "family": "bilayers of layered halides, oxides and other crystals", "design": {"layer": "CrOBr"}, "joint": "bilayer CrOBr", "method": "Two layers in vacuum, at 0 K, with their atoms and lattice relaxed in r²SCAN+rVV10 (PAW, 500 eV, and 700 eV for the lattice). They are also pressed up to 1.2 Å closer and relaxed again, and the lower minimum is kept. Stiffnesses are those between the layers' centres of mass, with each plane of atoms free to move as a whole, and that for shear is the mean of two directions. The parted layers keep the joint's lattice. Where a crystal has two unlike gaps that alternate, only one is calculated. Band gaps are found on a k-mesh, where any spin–orbit shift is r²SCAN's, and any shift to HSE06 is interpolated from a mesh that may be coarser. Energies and forces have no spin–orbit coupling or dipole correction. No other stacking, magnetic order or charge-density wave is sought.", "check_against_measurements": {"summary": "The gap was compared with those of 43 bulk crystals (Crystallography Open Database), 36 of them with halogens outermost. On the 40 that gave a value it was 0.02 Å too wide on average, and 0.11 Å off in a change between two of them, against 1.0 Å for predicting none. Only three had gaps under 2 Å, which came out about 0.16 Å too narrow, and without them the error is 0.09 Å against 0.46. All but one had at most 8 atoms in a layer's cell, as only half of the list does. The comparison leaves out hydroxides, which are unchecked, and five layers with pnictogens outermost that had been compared earlier, one of which was 1.1 Å wider than its bulk crystal. The stiffnesses were compared with 13 crystals' each, nearly all from a bulk crystal's elastic constants or vibrations, which needn't be a bilayer's. A change in the shear stiffness was off by a factor of 2.3, against 2.7 for predicting none, and one in the normal stiffness by a factor of 2.6, which is no better than predicting none. Without that same pnictogen the factors are 1.5 and 1.9. The work of separation is unchecked.", "properties": {"gap between the layers": {"bar": "met", "least_change_taken_as_resolved": "0.35 Å"}}, "failed": {"normal stiffness": "an error in a change of 0.96 in the logarithm, against a bar of 0.25 and 0.88 for predicting no change"}}, "start": "The layers began as they lie in a measured crystal, of space group 59 (the Crystallography Open Database's entry 1534386; Comptes Rendus Hebdomadaires des Seances de l'Academie des Sciences, Serie C, Sciences Chimiques 262, 1879, 1966). Their gap began at 3.01 Å. Once relaxed, they were pressed 1.2 Å closer and relaxed again, which led to the same energy, within 0.002 J/m².", "spins": "The spins began parallel. In one layer as it began, they lower the cell's energy by 4.82 eV. The cell's moment is 12.00 μB.", "k_mesh": [16, 14], "values": {"normal_stiffness_GPa_per_nm": 47.7, "breathing_mode_per_cm": 26.3, "breathing_mode_share_of_rigid_motion": 1.0, "shear_stiffness_GPa_per_nm": 18.0, "shear_modes_per_cm": [15.4, 16.8], "gap_between_outermost_nuclei_angstrom": 2.902, "nearest_atoms": "Br–Br", "nearest_distance_angstrom": 3.85, "work_of_separation_J_per_m2": 0.259, "rigid_pull_angstrom_and_J_per_m2": [[-0.356, 0.045], [-0.176, 0.0093], [0.004, 0.0], [0.184, 0.0072], [0.364, 0.0238], [0.544, 0.0448], [0.724, 0.0672], [0.904, 0.0889], [1.084, 0.1091]], "one_layer_as_it_lies_in_the_joint": {"method": "HSE06 without spin–orbit coupling", "band_gap_eV": 3.0}, "bilayer": {"method": "HSE06 without spin–orbit coupling", "band_gap_eV": 2.88}}, "structure_before_relaxing": {"lattice_angstrom": [[3.232, 0.0, 0.0], [0.0, 3.863, 0.0], [0.0, 0.0, 29.16]], "symbols": ["Cr", "Cr", "O", "Br", "O", "Br", "Cr", "Cr", "O", "Br", "O", "Br"], "positions_angstrom": [[0.0, 0.0, 11.253], [1.616, 1.932, 9.547], [1.616, 0.0, 10.107], [1.616, 0.0, 13.075], [0.0, 1.932, 10.693], [0.0, 1.932, 7.725], [0.0, 0.0, 19.613], [1.616, 1.932, 17.907], [1.616, 0.0, 18.467], [1.616, 0.0, 21.435], [0.0, 1.932, 19.053], [0.0, 1.932, 16.085]], "layer": [0, 0, 0, 0, 0, 0, 1, 1, 1, 1, 1, 1]}, "structure": {"lattice_angstrom": [[3.2812, 0.0, 0.0], [0.0, 3.8496, 0.0], [0.0, 0.0, 29.16]], "symbols": ["Cr", "Cr", "O", "Br", "O", "Br", "Cr", "Cr", "O", "Br", "O", "Br"], "positions_angstrom": [[0.0, 0.0, 11.286], [1.641, 1.925, 9.637], [1.641, 0.0, 10.063], [1.641, 0.0, 13.127], [0.0, 1.925, 10.861], [0.0, 1.925, 7.796], [0.0, 0.0, 19.519], [1.641, 1.925, 17.87], [1.641, 0.0, 18.295], [1.641, 0.0, 21.36], [0.0, 1.925, 19.093], [0.0, 1.925, 16.029]], "layer": [0, 0, 0, 0, 0, 0, 1, 1, 1, 1, 1, 1]}, "run_times": ["r²SCAN+rVV10 single points (6 atoms): 9 s on 4 vCPUs (AMD EPYC).", "r²SCAN+rVV10 single points (6 atoms): 8 s on 16 vCPUs (AMD EPYC).", "r²SCAN+rVV10 relaxation of the lattice in the DFT code, 2 runs (12 atoms): 121 to 202 s each on 16 vCPUs (AMD EPYC).", "r²SCAN+rVV10 relaxation, 3 runs (6 to 12 atoms): 17 to 137 s each on 16 vCPUs (AMD EPYC, Intel Xeon).", "r²SCAN+rVV10 single points, 41 runs (12 atoms): 19 to 209 s each on 16 vCPUs (AMD EPYC, Intel Xeon).", "r²SCAN+rVV10 band edges, 4 runs (6 to 12 atoms): 12 to 42 s each on 16 vCPUs (AMD EPYC, Intel Xeon).", "HSE06 band edges, 2 runs (6 to 12 atoms): 90 to 279 s each on 16 vCPUs (AMD EPYC)."]}